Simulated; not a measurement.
{"formula": "Cu3Sn", "space_group": "P6_3/mmc", "property": "core-level shift in X-ray photoemission", "of": {"line": "Cu 2p", "reference": "copper, in space group 225"}, "method": {"name": "r²SCAN without spin–orbit coupling, with a core electron lifted to the Fermi level on one atom in a supercell of 48 atoms, and the valence electrons relaxed (ΔSCF). Our own script subtracts the reference crystal's result", "program": "VASP 6.6.1", "known_error": "In our tests on 43 lines of metals it missed the measured shifts by 0.3 eV on average, and Pd's and Pt's in intermetallics were about 0.6 too high."}, "notes": ["A positive shift is a higher binding energy than the reference's. The initial-state part is from the level's depth in the ground state, and the screening part is positive where the hole is screened less well than in the reference. Satellites, vibrations and surfaces are left out.", "The level's depth is from the crystal's own cell, and the screening part from two runs of the supercell with the same settings, with the hole and without. There the hole's atom is a species of its own, and the others may have softer PAW files.", "The reference was calculated at its measured structure.", "The remaining notes are on the crystal's structure and ground state.", "r²SCAN puts grey tin, the reference for Sn, about 0.1 eV per atom too far below white tin, the metal (against the real difference in Mehl et al., arXiv:2010.07168). So a metal's formation energy can be about 0.1 eV too high for each Sn atom, as our fit to measured intermetallics also finds, with a wide scatter. That changes its energy above the hull only where elemental Sn is a competing phase."], "structure": {"cell": {"a": 5.512, "c": 4.27}, "sites": [["Cu", "6h", 0.8446, 0.6892, 0.25], ["Sn", "2c", "1/3", "2/3", 0.25]], "relaxed_in": "r²SCAN", "starting_structure": "a calculated one from the Materials Project"}, "values": {"binding_energy_from_the_fermi_level_eV": 933.18, "binding_energy_shift_eV": 0.48, "initial_state_part_eV": 0.31, "screening_part_eV": 0.18, "counted_from": "the Fermi level", "reference_counted_from": "the Fermi level"}, "ground_state": {"method": "r²SCAN", "program": "our DFT code", "energy_above_hull_meV_per_atom": 26, "magnetic_order": "none"}, "run_times": {"this_property": ["VASP, r²SCAN ground state with its core levels, 2 runs: 18 s (1 atom, 26×26×26 k-mesh) and 65 s (8 atoms, 972 k-points) on 16 vCPUs (AMD EPYC).", "VASP, r²SCAN ΔSCF core-level binding energy from a ground state and a core-hole run, 2 runs (4×4×4 k-mesh): 3.9 min (27 atoms) and 24 min (48 atoms) on 16 vCPUs (AMD EPYC).", "Together these used 7.9 vCPU-hours.", "Its runs, timed or not, include those on its reference."]}}